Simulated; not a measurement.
{"material": "amorphous Ga₂₃Se₇₀Te₇", "family": "selector and phase-change alloys", "design": {"base": "Se", "second": "Ga", "second_percent": 23, "third": "Te", "third_percent": 7, "fourth": null, "fourth_percent": 0}, "nominal_atomic_percent": {"Ga": 23.0, "Se": 70.0, "Te": 7.0}, "method": "One cell of this glass, which learned potentials quenched from the melt and DFT then relaxed. One cell's values scatter about the glass's. The melts were cooled under a load, which was chosen to bring six trial glasses near their measured densities. So fast a quench leaves more disorder than a real glass has, and the composition may really crystallise or unmix. VASP then calculated the cells in r²SCAN+rVV10 at one k-point, without spin. A cell counts as relaxed if no force is over 0.15 eV/Å. A learned potential proposes how the ions follow a strain or a field, and directions in which it slides are pinned. That can leave one cell's modulus a fifth too high. The moduli are Voigt's averages, an upper bound. Neighbours are counted within 0.4 Å of the sum of their covalent radii but not across four-membered rings, and their means are over the atoms. The mean bond length averages each kind of bond's median. The formation energy is from the elements' crystals and molecules, whose runs had their own cutoff and k-meshes, with no correction. The electrons' responses are plain r²SCAN's. The spectrum is of independent electrons on a finer mesh, with the empty bands raised by HSE06's shift. Tauc's line is fitted where α is 100,000 to 400,000 per cm. The index is at 1550 nm, from that spectrum alone. The index leaves out the defects' absorption, below the Tauc gap or under 0.25 eV in r²SCAN. A nearly gapless cell's index can be a fifth from the others'.", "check_against_measurements": {"summary": "Against measurements on chalcogenide films and glasses, this method's mean error, and its root-mean-square error in a change, were: density 3% low and 4% (32 cases, and 1 with no value); Young's modulus 14% low and 20% (32 cases); index 7% high and 11% (18 cases); dielectric constant κ 4% high and 24% (8 cases, and 2 with no value); Tauc gap 22% low and 29% (27 cases). Over amorphous materials of all sorts, they were 1% high and 2% for 50 bond lengths, and 1% high and 13% for 53 coordination numbers. Between like materials the Tauc gap did no better than predicting no change. There were too few cases to judge dielectric constant κ. No formation energy or thermal conductivity was compared.", "properties": {"density": {"bar": "met", "least_change_taken_as_resolved": "10%"}, "Young's modulus": {"bar": "missed, with an error in a change of 20%, against a bar of 13% and 44% for predicting no change", "least_change_taken_as_resolved": "22%"}, "refractive index": {"bar": "missed, with an error in a change of 11%, against a bar of 3.5% and 22% for predicting no change", "least_change_taken_as_resolved": "13%"}, "mean bond length": {"bar": "missed, with an error in a change of 2.7% among films, against a bar of 2% and 22% for predicting no change", "least_change_taken_as_resolved": "4%"}, "mean coordination number": {"bar": "missed, with an error in a change of 13% (15% among films), against a bar of 10% and 69% for predicting no change", "least_change_taken_as_resolved": "17%"}}, "failed": {"Tauc gap, between like materials": "an error in a change of 29%, against a bar of 9% and 24% for predicting no change"}}, "atoms_in_the_cell": {"Ga": 24, "Se": 72, "Te": 7}, "density_g_per_cm3": 4.693, "youngs_modulus_gpa": 23.814, "mean_coordination": 2.757, "mean_bond_length_angstrom": 2.456, "formation_energy_ev_per_atom": -0.288, "bulk_modulus_gpa": 15.663, "shear_modulus_gpa": 9.552, "failures": [], "structure_from_the_learned_potential": {"cubic_cell_side_angstrom": 14.238, "positions_angstrom": {"Ga": [[10.489, 11.158, 8.537], [11.567, 1.419, 7.223], [2.714, 5.258, 7.01], [6.898, 7.15, 8.567], [13.853, 13.459, 9.331], [0.453, 14.22, 5.461], [8.067, 1.785, 12.517], [1.696, 5.545, 10.401], [9.867, 12.813, 12.744], [6.787, 2.067, 1.631], [14.203, 5.664, 5.607], [8.525, 4.44, 10.51], [12.143, 2.541, 4.411], [8.211, 4.194, 6.483], [3.772, 11.567, 13.173], [10.798, 9.086, 12.028], [6.987, 11.32, 8.429], [0.927, 8.141, 7.905], [1.895, 10.612, 10.681], [13.978, 0.359, 2.232], [0.382, 10.916, 7.876], [1.197, 13.331, 12.822], [8.472, 0.095, 8.672], [8.904, 1.684, 4.692]], "Se": [[9.304, 7.001, 0.248], [4.378, 11.829, 1.253], [13.99, 0.937, 7.611], [6.727, 13.242, 9.847], [5.122, 9.797, 12.351], [2.215, 5.922, 4.807], [5.639, 7.19, 6.491], [12.84, 8.592, 13.289], [9.946, 8.969, 7.769], [11.772, 5.735, 11.886], [3.4, 13.568, 11.934], [5.26, 3.739, 2.512], [2.823, 6.936, 8.711], [2.67, 13.405, 5.904], [0.304, 1.962, 4.054], [8.808, 4.026, 4.196], [6.44, 14.128, 12.911], [7.117, 2.535, 10.472], [3.522, 14.088, 3.795], [1.441, 9.684, 6.19], [3.162, 3.664, 10.792], [0.154, 8.883, 2.55], [10.645, 0.812, 9.293], [11.604, 3.664, 6.456], [12.524, 12.102, 7.622], [4.553, 3.806, 7.691], [5.695, 9.899, 1.531], [11.052, 7.405, 10.342], [13.065, 7.039, 7.314], [5.133, 0.904, 0.352], [10.792, 3.802, 10.982], [7.504, 6.766, 1.657], [4.985, 10.647, 7.296], [8.847, 5.635, 8.264], [12.788, 5.863, 3.662], [5.612, 6.273, 10.366], [11.908, 0.993, 1.2], [12.362, 8.926, 1.36], [1.432, 3.91, 14.208], [5.835, 4.914, 5.852], [0.673, 4.008, 7.365], [0.456, 6.015, 13.806], [1.836, 7.057, 12.228], [10.805, 11.299, 10.951], [7.77, 1.812, 6.906], [0.109, 2.613, 12.817], [10.966, 0.416, 5.029], [3.692, 6.744, 0.869], [10.878, 6.859, 4.594], [7.57, 0.377, 3.184], [11.756, 12.166, 14.159], [7.704, 12.266, 13.714], [7.653, 9.195, 5.003], [8.233, 3.275, 0.178], [9.379, 10.268, 2.087], [3.518, 1.68, 6.918], [9.475, 10.575, 4.427], [1.38, 10.85, 13.014], [1.592, 0.021, 0.818], [1.5, 2.047, 10.914], [13.866, 4.811, 9.371], [8.824, 9.082, 13.404], [7.927, 9.211, 9.418], [1.833, 12.483, 9.028], [13.445, 14.007, 11.583], [4.056, 9.685, 10.255], [8.854, 12.344, 7.174], [14.229, 9.374, 9.784], [13.58, 12.631, 3.83], [10.209, 0.85, 12.466], [11.565, 3.119, 2.182], [7.497, 6.209, 11.779]], "Te": [[5.448, 1.044, 5.133], [12.002, 8.875, 5.726], [5.664, 10.77, 4.824], [1.139, 11.233, 2.492], [10.354, 12.691, 1.929], [5.762, 5.146, 0.444], [4.283, 8.205, 2.861]]}}, "structure_relaxed_by_dft": {"cubic_cell_side_angstrom": 14.293, "positions_angstrom": {"Ga": [[10.52, 11.168, 8.56], [11.604, 1.45, 7.228], [2.748, 5.298, 7.005], [6.938, 7.168, 8.667], [13.87, 13.494, 9.334], [0.523, 0.063, 5.524], [8.009, 1.815, 12.563], [1.533, 5.359, 10.38], [9.822, 12.914, 12.797], [6.787, 2.13, 1.673], [0.021, 5.747, 5.52], [8.547, 4.415, 10.535], [12.188, 2.64, 4.423], [8.21, 4.211, 6.535], [3.76, 11.696, 13.095], [10.799, 9.308, 12.229], [7.048, 11.323, 8.504], [0.906, 8.129, 7.893], [1.895, 10.569, 10.606], [13.837, 0.332, 2.397], [0.346, 10.933, 7.878], [1.07, 13.164, 12.671], [8.508, 0.046, 8.658], [8.936, 1.748, 4.701]], "Se": [[9.336, 7.298, 0.411], [4.447, 11.868, 1.154], [14.04, 0.957, 7.675], [6.758, 13.298, 9.858], [5.382, 10.328, 11.988], [2.299, 6.081, 4.821], [5.675, 7.247, 6.582], [12.694, 8.595, 13.59], [10.015, 8.95, 7.892], [11.421, 5.798, 12.318], [3.25, 13.749, 11.994], [5.279, 3.872, 2.484], [2.736, 6.881, 8.814], [2.755, 13.532, 5.912], [0.304, 2.0, 4.051], [8.842, 4.102, 4.25], [6.394, 14.203, 12.978], [7.08, 2.559, 10.506], [3.518, 14.273, 3.776], [1.408, 9.7, 6.186], [3.042, 3.539, 10.896], [0.768, 9.397, 2.058], [10.65, 0.852, 9.294], [11.648, 3.704, 6.491], [12.55, 12.16, 7.656], [4.595, 3.864, 7.728], [5.706, 9.843, 1.416], [11.189, 7.47, 10.668], [13.132, 7.016, 7.273], [5.133, 0.949, 0.376], [10.847, 3.86, 11.132], [7.432, 6.873, 1.624], [5.115, 10.482, 7.314], [8.878, 5.627, 8.341], [12.863, 5.935, 3.597], [5.665, 6.302, 10.494], [11.877, 1.024, 1.215], [12.807, 9.338, 1.558], [1.788, 3.829, 0.182], [5.841, 4.95, 5.91], [0.718, 3.965, 7.153], [0.266, 5.536, 13.896], [1.264, 6.844, 12.225], [10.782, 11.418, 10.992], [7.762, 1.814, 6.924], [0.529, 2.114, 13.478], [11.01, 0.482, 5.016], [3.681, 6.774, 0.711], [10.937, 6.829, 4.597], [7.631, 0.438, 3.167], [11.728, 12.241, 14.207], [7.682, 12.294, 13.741], [7.743, 9.08, 4.933], [8.194, 3.355, 0.157], [9.487, 10.256, 2.09], [3.586, 1.673, 6.951], [9.606, 10.469, 4.428], [1.447, 10.756, 12.97], [1.343, 14.104, 0.767], [1.269, 2.059, 11.131], [13.884, 4.586, 9.149], [8.707, 9.227, 13.446], [8.036, 9.221, 9.513], [1.812, 12.51, 9.048], [13.372, 13.949, 11.607], [3.99, 9.451, 10.307], [8.882, 12.347, 7.184], [14.241, 9.372, 9.773], [13.825, 12.672, 3.925], [10.166, 0.9, 12.546], [11.721, 3.205, 2.147], [7.593, 6.2, 11.852]], "Te": [[5.534, 1.105, 5.192], [12.048, 8.87, 5.701], [5.844, 10.792, 4.891], [1.829, 11.833, 2.572], [10.46, 12.677, 2.023], [5.807, 5.127, 0.326], [4.221, 8.218, 2.718]]}}, "run_times": ["melt and quench on a learned NEP in LAMMPS, and an anneal on PET-MAD-S 1.6, 6 runs (97 to 103 atoms): 830 to 1,284 s each on 4 vCPUs (AMD EPYC, Intel Xeon).", "r²SCAN+rVV10 relaxation in VASP, 6 runs (97 to 103 atoms): 1,358 to 4,707 s each on 16 vCPUs (AMD EPYC).", "r²SCAN response to a field in VASP, with no result, 3 runs: 90 to 139 s each on 16 vCPUs (AMD EPYC).", "r²SCAN+rVV10 elastic constants in VASP, 6 runs (97 to 103 atoms): 694 to 3,261 s each on 16 vCPUs (AMD EPYC, Intel Xeon).", "HSE06 levels in VASP, 4 runs (97 to 103 atoms): 144 to 1,533 s each on 16 vCPUs (AMD EPYC, Intel Xeon).", "r²SCAN optical spectrum in VASP, 4 runs (97 to 103 atoms): 355 to 662 s each on 16 vCPUs (AMD EPYC, Intel Xeon).", "r²SCAN response to a field in VASP (103 atoms): 2,913 s on 16 vCPUs (AMD EPYC).", "r²SCAN+rVV10 force constants in VASP (103 atoms): 500 s on 16 vCPUs (Intel Xeon)."]}